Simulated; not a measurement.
{"formula": "Ce4Sn3Si", "space_group": "Pm", "property": "Mössbauer parameters", "of": {"nucleus": "119Sn"}, "method": {"name": "r²SCAN", "program": "dft", "known_error": "In our tests its isomer shifts missed 27 measured ones by 0.12 mm/s on average, and its splittings were typically a quarter off, and too large for tin(II)."}, "notes": ["The parameters are for atoms at rest. Velocities are for the γ ray of 23.87 keV. The splitting has the sign of eQVzz, for the excited level's tabulated quadrupole moment Q of −132 mb (Stone, IAEA, INDC(NDS)-0833, 2021). A site's number counts its element's sites in the structure's order.", "The hyperfine field rests on the calculated magnetic order, leaves out its orbital and dipolar parts, and isn't given as a value. At Sb in Pd₂MnSb it was 15% too large (Phys. Rev. C 13, OSTI 7362589).", "The isomer shift is against CaSnO₃ or SnO₂, from the density at the nucleus by a straight line that is fitted to the measured shifts of 27 sites. How well it ranks similar crystals hasn't been tested.", "Spin–orbit coupling is left out, which can move the gradients at and beside Ce and Sn. In our tests it moved some heavy elements' by next to nothing, and Bi's in Bi₂Se₃ by over half.", "The gradients are those of the magnetic state, whose order, uneven filling of the orbitals or slight distortion can give a site a gradient or an asymmetry that the structure's symmetry forbids.", "The remaining notes are on the crystal's structure and ground state.", "r²SCAN leaves the 4f electron of trivalent Ce at the Fermi level, which can make an insulator a metal. A partly filled 4f shell has several states in r²SCAN, and a calculation can end in one that is up to 0.1 eV per atom above the lowest.", "r²SCAN can give a metal moments that are too large, or that the real one lacks, and can choose the wrong order."], "caution": "The crystal's structure or ground state is in some doubt; see the notes after the results.", "structure": {"cell": {"a": 6.281, "b": 4.298, "c": 8.734, "beta": 90.29}, "sites": [["Ce", "1a", 0, 0, 0], ["Ce", "1a", 0.2497, 0, 0.5264], ["Ce", "1b", 0.4821, 0.5, 0.8718], ["Ce", "1b", 0.7591, 0.5, 0.3817], ["Sn", "1a", 0.5284, 0, 0.1535], ["Sn", "1a", 0.7435, 0, 0.6606], ["Sn", "1b", 0.2279, 0.5, 0.2376], ["Si", "1b", 0.0169, 0.5, 0.7356]], "relaxed_in": "r²SCAN", "starting_structure": "a calculated one from the Open Quantum Materials Database"}, "values": {"sites": {"Sn1": {"isomer_shift_mm_per_s": 1.96, "quadrupole_splitting_mm_per_s": 1.23, "Vzz_1e21_V_per_m2": -14.8, "asymmetry": 0.09, "Vzz_axis": "at 85° to its shortest bond (to Sn)", "contact_hyperfine_field_T": null}, "Sn2": {"isomer_shift_mm_per_s": 1.91, "quadrupole_splitting_mm_per_s": 1.49, "Vzz_1e21_V_per_m2": -16.9, "asymmetry": 0.61, "Vzz_axis": "at 89° to its shortest bond (to Si)", "contact_hyperfine_field_T": null}, "Sn3": {"isomer_shift_mm_per_s": 1.96, "quadrupole_splitting_mm_per_s": 1.26, "Vzz_1e21_V_per_m2": -14.9, "asymmetry": 0.34, "Vzz_axis": "at 88° to its shortest bond (to Sn)", "contact_hyperfine_field_T": null}}, "mean_isomer_shift_mm_per_s": 1.94}, "ground_state": {"method": "r²SCAN", "program": "dft", "energy_above_hull_meV_per_atom": 37, "magnetic_order": "antiferromagnetic"}, "notes_on_the_results": {"notes": ["At Sn1 the calculation gives a contact hyperfine field of size 7.2 T.", "At Sn2 the calculation gives a contact hyperfine field of size 8.1 T.", "At Sn3 the calculation gives a contact hyperfine field of size 7.7 T.", "The remaining notes are on the crystal's structure and ground state.", "One compound that might be among its lowest competing phases, Ce₅Sn₄ (structure by analogy, space group P4_12_12, with 36 atoms in its primitive cell), went uncalculated, so the energy above the hull may be too low.", "In its magnetic order, a distortion shifts atoms by up to 0.02 Å, which is averaged out in the structure that is given."]}, "run_times": {"this_property": ["r²SCAN single point with electric field gradients, with its SCF unconverged, 3 runs (16 atoms, spin-polarised): from 22 min (400 k-points) to 2.5 h (180 k-points) on 16 vCPUs, summing to 3.4 h.", "r²SCAN single point with electric field gradients (16 atoms, 400 k-points, spin-polarised): 2.9 h on 32 vCPUs (Intel Xeon).", "r²SCAN single point with electric field gradients, 2 runs (16 atoms, 180 k-points, spin-polarised): 68 to 84 min each on 16 vCPUs (Intel Xeon).", "r²SCAN single point (16 atoms, 180 k-points, spin-polarised): 66 min on 16 vCPUs (Intel Xeon).", "Together these used 207 vCPU-hours."]}}